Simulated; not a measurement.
{"material": "R32 Ni₃Se₂(10-11) on P6₃/mmc C(0001)", "family": "joints between two conductors", "design": {"substrate": "C P6_3/mmc", "film": "Ni3Se2", "fit": 1}, "method": "One abrupt interface between two stoichiometric slabs in vacuum, at 0 K, with the film strained to the substrate. Indices are on the axes of each space group's standard setting. Each crystal was relaxed beforehand in r²SCAN+rVV10 in VASP. The learned potential PET-MAD ranked its faces and endings, and with D3 chose the arrangement, and but for magnetic metals and some other magnets set the film's thinning and inner displacements and each slab's far face, which DFT holds as they are. r²SCAN+rVV10 in our DFT code (PAW, 480 eV, dipole correction) relaxed up to 6 Å on each side of the interface, and the same atoms of each slab alone, for up to three pairs of endings. The values are those of the pair with the highest work of separation less the cost of its two cuts, which is the potential's less what the bare slabs gain in DFT.", "check_against_measurements": {"summary": "The works were compared with published values for 30 pairs. The 6 pairs of solid elements, whose values rest on estimated surface energies, were 0.27 J/m² off (root mean square), but the 24 of a metal on a carbide, nitride or boride, mostly measured as liquid drops and then raised by 28% (the median by which the solid metals' calculated surface energies exceed their liquids' measured surface tensions), were 1.3 J/m² too high on average, and their differences hardly beat predicting none (1.15 against 1.26 J/m²). The work functions of 41 faces, nearly all of elements, were 0.31 eV off, and 0.11 eV too low on average. Works between other compounds, and the distance, are unchecked. About a fifth of the library was added after this comparison: most of its magnets, ordered alloys and semimetals, every crystal of over 24 atoms, and those with Pr, Nd or a noble gas.", "properties": {"work of separation": {"bar": "missed, with an error in a change of 1.18 J/m², against a bar of 0.45 and 1.44 for predicting no change", "least_change_taken_as_resolved": "1.45 J/m²"}, "contact potential": {"bar": "missed, with an error in a change of 0.41 eV, against a bar of 0.30 and 0.82 for predicting no change", "least_change_taken_as_resolved": "0.45 eV"}}}, "warnings": ["Nothing tests how far the two crystals would react in time, or whether this interface could be grown. Other faces, endings or oxygen contents can give very different values."], "caution": "Some of these results are doubtful; see the notes after them.", "substrate": {"formula": "C", "space_group": "P6_3/mmc", "lattice_lengths_A": [2.456, 2.456, 6.64], "face": "(0001)", "cells_in_the_ending": 1, "outer_planes_before_relaxing": "C₂, C₂ at 3.3 Å", "bare_work_function_eV": 4.28}, "film": {"formula": "Ni3Se2", "space_group": "R32", "lattice_lengths_A": [5.96, 5.96, 7.173], "face": "(10-11)", "cells_in_the_ending": 1, "outer_planes_before_relaxing": "NiSe, Ni at 1.1 Å, NiSe at 2.1 Å", "on_the_relaxed_bare_face": "each element's outermost atom lies at a depth of 0.0 Å for Se and 0.3 Å for Ni", "note": "The lattice lengths are the unstrained crystal's, and the bare levels the strained film's.", "bare_work_function_eV": 4.63}, "fit": "3 cells of Ni₃Se₂(10-11) on 10 of C(0001), with [1-10-1] along [1-100], in 52.2 Å² and 125 atoms; the film is strained by +1.6% and −2.4% in the plane and +0.6% along its normal", "values": {"work_of_separation_J_per_m2": 0.36, "shortest_distance_across_A": 3.42, "contact_potential_eV": 0.35}, "standard_errors": {"contact_potential_eV": 0.19}, "definitions": {"work_of_separation_J_per_m2": "The energy to part the interface into two relaxed slabs, with the film still strained.", "shortest_distance_across_A": "The shortest distance between an atom of the substrate and one of the film.", "contact_potential_eV": "The film's work function less the substrate's, on the bare faces that join.", "standard_errors": "Rough allowances for tied endings, a field in a slab, charge in r²SCAN's bands or a semimetal's gap on the k-mesh. They aren't statistical, and leave out the method's own error."}, "search": ["the learned potential PET-MAD, with D3's dispersion, relaxed 32 placings, and has a work of separation of 0.33 J/m² for this one", "C ends, before relaxing and in one cell of its face, in C₂, C₂ at 3.3 Å", "Ni₃Se₂ ends, before relaxing and in one cell of its face, in NiSe, Ni at 1.1 Å, NiSe at 2.1 Å", "Ni₃Se₂ is chiral, and the search may have laid it in either hand"], "other_endings": [], "bonding": "shortest distance across 3.42 Å (Se–C, the film's atom first); contacts within 1.17 times their covalent radii and 0.7 Å of both atoms' shortest: none", "structure": {"cell_A": [[0.0, 4.254, 0.0], [-12.28, 0.0, 0.0], [0.0, 0.0, 38.4]], "symbols": "C C C C C C C C C C C C C C C C C C C C C C C C C C C C C C C C C C C C C C C C C C C C C C C C C C C C C C C C C C C C C C C C C C C C C C C C C C C C C C C C Se Ni Ni Ni Se Se Ni Ni Ni Se Se Ni Ni Ni Se Se Ni Ni Ni Se Se Ni Ni Ni Se Se Ni Ni Ni Se Se Ni Ni Ni Se Se Ni Ni Ni Se Se Ni Ni Ni Se", "substrate_atoms": 80, "positions_from_the_learned_potential_A": [[-9.84, 4.25, 7.0], [-9.84, 1.41, 7.0], [-9.83, 4.25, 10.5], [-8.6, 0.71, 10.5], [-9.8, 0.04, 13.98], [-9.8, 1.45, 13.98], [-9.78, 0.05, 17.45], [-8.55, 0.76, 17.45], [-11.07, 2.12, 7.0], [-11.07, 3.54, 7.0], [-11.06, 2.12, 10.5], [-9.83, 2.83, 10.5], [-11.03, 2.16, 13.98], [-11.03, 3.58, 13.98], [-11.01, 2.17, 17.44], [-9.78, 2.88, 17.44], [-7.39, 4.25, 7.0], [-7.39, 1.41, 7.0], [-7.37, 4.25, 10.5], [-6.15, 0.71, 10.5], [-7.34, 0.04, 13.98], [-7.34, 1.45, 13.98], [-7.33, 0.05, 17.44], [-6.1, 0.76, 17.44], [-8.62, 2.12, 7.0], [-8.62, 3.54, 7.0], [-8.6, 2.12, 10.5], [-7.37, 2.83, 10.5], [-8.57, 2.16, 13.98], [-8.57, 3.58, 13.98], [-8.55, 2.17, 17.44], [-7.33, 2.88, 17.44], [-4.93, 4.25, 7.0], [-4.93, 1.41, 7.0], [-4.92, 4.25, 10.5], [-3.69, 0.71, 10.5], [-4.89, 0.04, 13.98], [-4.89, 1.45, 13.98], [-4.87, 0.05, 17.45], [-3.64, 0.76, 17.46], [-6.16, 2.12, 7.0], [-6.16, 3.54, 7.0], [-6.15, 2.12, 10.5], [-4.92, 2.83, 10.5], [-6.12, 2.16, 13.98], [-6.12, 3.58, 13.98], [-6.1, 2.17, 17.43], [-4.87, 2.88, 17.45], [-2.48, 4.25, 7.0], [-2.48, 1.41, 7.0], [-2.46, 4.25, 10.5], [-1.23, 0.71, 10.5], [-2.43, 0.04, 13.98], [-2.43, 1.45, 13.98], [-2.42, 0.05, 17.45], [-1.19, 0.76, 17.44], [-3.7, 2.12, 7.0], [-3.7, 3.54, 7.0], [-3.69, 2.12, 10.5], [-2.46, 2.83, 10.5], [-3.66, 2.16, 13.98], [-3.66, 3.58, 13.98], [-3.64, 2.17, 17.46], [-2.42, 2.88, 17.45], [-0.02, 4.25, 7.0], [-0.02, 1.41, 7.0], [-0.01, 4.25, 10.5], [-11.06, 0.71, 10.5], [-12.26, 0.04, 13.98], [-12.26, 1.45, 13.98], [-12.24, 0.05, 17.44], [-11.01, 0.76, 17.45], [-1.25, 2.12, 7.0], [-1.25, 3.54, 7.0], [-1.23, 2.12, 10.5], [-0.01, 2.83, 10.5], [-1.2, 2.16, 13.98], [-1.2, 3.58, 13.98], [-1.19, 2.17, 17.43], [-12.24, 2.88, 17.44], [-12.1, 3.56, 31.4], [-10.07, 2.6, 31.08], [-12.06, 1.42, 30.25], [-8.85, 3.56, 29.16], [-9.99, 1.38, 29.11], [-11.91, 3.62, 27.09], [-9.88, 2.5, 27.07], [-11.94, 1.46, 26.02], [-8.85, 3.57, 24.97], [-9.9, 1.43, 24.92], [-11.86, 3.68, 22.89], [-9.85, 2.51, 22.88], [-11.88, 1.55, 21.78], [-0.75, 3.73, 20.91], [-9.83, 1.59, 20.66], [-8.01, 3.56, 31.4], [-5.98, 2.6, 31.08], [-7.97, 1.42, 30.25], [-4.76, 3.56, 29.16], [-5.9, 1.38, 29.11], [-7.82, 3.62, 27.09], [-5.79, 2.5, 27.07], [-7.85, 1.46, 26.02], [-4.76, 3.57, 24.97], [-5.81, 1.43, 24.92], [-7.77, 3.68, 22.89], [-5.75, 2.51, 22.88], [-7.79, 1.55, 21.78], [-8.94, 3.73, 20.91], [-5.73, 1.58, 20.66], [-3.92, 3.56, 31.4], [-1.88, 2.6, 31.08], [-3.87, 1.42, 30.25], [-0.67, 3.56, 29.16], [-1.81, 1.38, 29.11], [-3.72, 3.62, 27.09], [-1.7, 2.5, 27.07], [-3.75, 1.46, 26.02], [-0.67, 3.57, 24.97], [-1.72, 1.43, 24.92], [-3.67, 3.67, 22.89], [-1.66, 2.51, 22.88], [-3.69, 1.54, 21.79], [-4.83, 3.72, 20.91], [-1.64, 1.59, 20.66]], "relaxed_positions_A": [[-9.84, 4.25, 7.0], [-9.84, 1.41, 7.0], [-9.83, 4.25, 10.5], [-8.6, 0.71, 10.5], [-9.79, 0.08, 13.9], [-9.79, 1.5, 13.9], [-9.76, 0.0, 17.29], [-8.53, 0.71, 17.29], [-11.07, 2.12, 7.0], [-11.07, 3.54, 7.0], [-11.06, 2.12, 10.5], [-9.83, 2.83, 10.5], [-11.02, 2.21, 13.9], [-11.02, 3.63, 13.9], [-10.98, 2.13, 17.29], [-9.76, 2.84, 17.29], [-7.39, 4.25, 7.0], [-7.39, 1.41, 7.0], [-7.37, 4.25, 10.5], [-6.15, 0.71, 10.5], [-7.34, 0.09, 13.9], [-7.33, 1.5, 13.9], [-7.3, 0.01, 17.29], [-6.08, 0.72, 17.29], [-8.62, 2.12, 7.0], [-8.62, 3.54, 7.0], [-8.6, 2.12, 10.5], [-7.37, 2.83, 10.5], [-8.56, 2.21, 13.9], [-8.56, 3.63, 13.9], [-8.53, 2.13, 17.29], [-7.3, 2.84, 17.29], [-4.93, 4.25, 7.0], [-4.93, 1.41, 7.0], [-4.92, 4.25, 10.5], [-3.69, 0.71, 10.5], [-4.88, 0.09, 13.9], [-4.88, 1.5, 13.9], [-4.85, 0.01, 17.29], [-3.62, 0.72, 17.29], [-6.16, 2.12, 7.0], [-6.16, 3.54, 7.0], [-6.15, 2.12, 10.5], [-4.92, 2.83, 10.5], [-6.11, 2.21, 13.9], [-6.11, 3.63, 13.9], [-6.08, 2.13, 17.28], [-4.85, 2.85, 17.29], [-2.48, 4.25, 7.0], [-2.48, 1.41, 7.0], [-2.46, 4.25, 10.5], [-1.23, 0.71, 10.5], [-2.42, 0.09, 13.9], [-2.43, 1.5, 13.9], [-2.39, 0.01, 17.29], [-1.16, 0.72, 17.28], [-3.7, 2.12, 7.0], [-3.7, 3.54, 7.0], [-3.69, 2.12, 10.5], [-2.46, 2.83, 10.5], [-3.65, 2.21, 13.9], [-3.65, 3.63, 13.9], [-3.62, 2.14, 17.29], [-2.39, 2.85, 17.29], [-0.02, 4.25, 7.0], [-0.02, 1.41, 7.0], [-0.01, 4.25, 10.5], [-11.06, 0.71, 10.5], [-12.25, 0.09, 13.9], [-12.25, 1.5, 13.9], [-12.22, 0.0, 17.29], [-10.99, 0.71, 17.29], [-1.25, 2.12, 7.0], [-1.25, 3.54, 7.0], [-1.23, 2.12, 10.5], [-0.01, 2.83, 10.5], [-1.2, 2.21, 13.9], [-1.2, 3.63, 13.9], [-1.16, 2.13, 17.29], [-12.21, 2.84, 17.29], [-12.12, 3.57, 31.4], [-10.08, 2.6, 31.08], [-12.07, 1.42, 30.25], [-8.87, 3.56, 29.16], [-10.01, 1.39, 29.11], [-11.92, 3.63, 27.09], [-9.9, 2.51, 27.07], [-11.95, 1.46, 26.02], [-8.86, 3.58, 24.98], [-9.91, 1.44, 24.92], [-11.85, 3.7, 22.9], [-9.84, 2.54, 22.88], [-11.88, 1.56, 21.79], [-0.71, 3.74, 20.92], [-9.83, 1.61, 20.64], [-8.02, 3.57, 31.4], [-5.99, 2.6, 31.08], [-7.98, 1.42, 30.25], [-4.77, 3.56, 29.16], [-5.91, 1.39, 29.11], [-7.83, 3.63, 27.09], [-5.8, 2.51, 27.07], [-7.86, 1.46, 26.02], [-4.76, 3.58, 24.98], [-5.82, 1.44, 24.92], [-7.75, 3.7, 22.9], [-5.74, 2.55, 22.88], [-7.79, 1.56, 21.8], [-8.91, 3.74, 20.92], [-5.74, 1.61, 20.65], [-3.93, 3.57, 31.4], [-1.9, 2.6, 31.08], [-3.89, 1.42, 30.25], [-0.68, 3.56, 29.16], [-1.82, 1.39, 29.11], [-3.74, 3.63, 27.09], [-1.71, 2.51, 27.07], [-3.77, 1.46, 26.02], [-0.67, 3.58, 24.98], [-1.72, 1.44, 24.92], [-3.66, 3.7, 22.9], [-1.65, 2.55, 22.87], [-3.7, 1.56, 21.79], [-4.81, 3.74, 20.92], [-1.64, 1.61, 20.64]], "largest_force_eV_per_A": 0.127}, "notes_on_the_results": {"warnings": ["C has few states at its Fermi level, which its faces, strain or doping can therefore move, and it's calculated without spin–orbit coupling. On this k-mesh its slab shows a gap of 0.37 eV, within which that level is unsure, and the standard errors allow half of it."]}, "run_times": ["structure search with the learned potential PET-MAD and D3 (125 atoms): 678 s on 16 vCPUs (AMD EPYC).", "r²SCAN+rVV10 relaxation of a slab in our DFT code, 3 runs (45 to 125 atoms): 77 to 1,056 s each on 16 vCPUs (Intel Xeon).", "r²SCAN+rVV10 single point of a slab in our DFT code (125 atoms): 200 s on 60 vCPUs (Intel Xeon).", "r²SCAN+rVV10 single point of a slab in our DFT code, 2 runs (45 to 80 atoms): 245 to 275 s each on 16 vCPUs (Intel Xeon)."]}